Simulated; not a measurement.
{"series": "Wet etching of Si(CH₂SiH₃)₂(OH)–CH₂SiH₃, with 3 further water molecules", "what_changes": "the etchant", "about": "These values are gathered from the members' own records, and the series may have further members that aren't given here. A pair of members is compared in the methods that have both. The methods disagree on it if two put it in opposite orders, each by more than any stated margin, and it's otherwise too close to tell if one is within that margin. Signs are counted likewise. A percentage is null where the mean size is within the margin. Agreement between methods doesn't show that they're right.", "quantities": [{"quantity": "the free-energy barrier at 25 °C, in kJ/mol, as the largest rise from the separate reactants, their complex or an intermediate", "methods_and_checks": ["Each cluster is a free molecule, whose name gives the bond that breaks after a dash, or as atoms 1 and 2 of its SMILES, and one step's rate isn't a film's etch rate. The functionals' values are def2-TZVPD single points by PySCF 2.15.1, in SMD water unless another continuum is named, on B3LYP-D4's structures, which a learned potential proposed, and with B3LYP-D4's vibrations. Any CCSD(T) is Psi4 1.11's DLPNO, with MP2's correction to the basis limit and ωB97M-V's solvation. The separate reactants are the cluster alone, and the etchant with its waters, each at 1 mol/L but for water, which is pure. Every method's barrier is along the path whose top is the lowest found by ωB97M-V, though it may start from a minimum beside that path, and every method's highest free energy is on that same path, which needn't be the lowest by the other methods. These calculations missed their check against measurements. ωB97M-V's barriers are 13 kJ/mol (17%) off on average for molecules in water, and order 49 of 53 clearly different pairs rightly, but its differences are about as far off as the measured ones are large. Against films' etch rates it's 27 kJ/mol (30%) off for Si, Ge and their compounds, and 44 (54%) too low for metals' oxides. It orders only 24 of 35 clear pairs of films rightly, and wrongly makes nitride faster than silica in dilute HF, and Ge slower than Si in H₂O₂.", {"for": ["OH⁻", "H₃O⁺ (hydrolysis)"], "about": "Water's own path also runs in such a bath, so a barrier above water's doesn't mean that this etchant slows the step."}, {"for": ["H₃O⁺ (hydrolysis)"], "about": "H₃O⁺ has to stay beside the bond, and one of its own few waters attacks, so its barrier is probably higher than in a bath. "}], "members": [{"member": "water", "note": "Direct.", "ωB97M-V": 183.3, "PBE0-D3(BJ)": 178.7, "r²SCAN-D4": 170.9, "LC-ωPBE-D3(BJ)": 192.1, "ωB97M-V in C-PCM": 187.0}, {"member": "OH⁻", "note": "Associative.", "ωB97M-V": 118.5, "PBE0-D3(BJ)": 125.9, "r²SCAN-D4": 124.5, "LC-ωPBE-D3(BJ)": 134.2, "ωB97M-V in C-PCM": 114.1}, {"member": "H₃O⁺ (hydrolysis)", "note": "Dissociative.", "PBE0-D3(BJ)": 148.9, "r²SCAN-D4": 142.6, "LC-ωPBE-D3(BJ)": 158.2, "ωB97M-V in C-PCM": 154.0}, {"member": "HF", "note": "Dissociative.", "ωB97M-V": 149.3, "PBE0-D3(BJ)": 145.8, "r²SCAN-D4": 134.6, "LC-ωPBE-D3(BJ)": 151.3, "ωB97M-V in C-PCM": 154.6}, {"member": "F⁻", "note": "Associative.", "ωB97M-V": 145.2, "PBE0-D3(BJ)": 150.2, "r²SCAN-D4": 138.6, "LC-ωPBE-D3(BJ)": 167.2, "ωB97M-V in C-PCM": 138.3}, {"member": "HF₂⁻", "note": "Associative.", "ωB97M-V": 164.6, "PBE0-D3(BJ)": 163.3, "r²SCAN-D4": 154.2, "LC-ωPBE-D3(BJ)": 182.0, "ωB97M-V in C-PCM": 152.9}]}, {"quantity": "the path's highest free energy above the separate reactants at 25 °C, in kJ/mol", "methods_and_checks": ["Each cluster is a free molecule, whose name gives the bond that breaks after a dash, or as atoms 1 and 2 of its SMILES, and one step's rate isn't a film's etch rate. The functionals' values are def2-TZVPD single points by PySCF 2.15.1, in SMD water unless another continuum is named, on B3LYP-D4's structures, which a learned potential proposed, and with B3LYP-D4's vibrations. Any CCSD(T) is Psi4 1.11's DLPNO, with MP2's correction to the basis limit and ωB97M-V's solvation. The separate reactants are the cluster alone, and the etchant with its waters, each at 1 mol/L but for water, which is pure. Every method's barrier is along the path whose top is the lowest found by ωB97M-V, though it may start from a minimum beside that path, and every method's highest free energy is on that same path, which needn't be the lowest by the other methods. These calculations missed their check against measurements. ωB97M-V's barriers are 13 kJ/mol (17%) off on average for molecules in water, and order 49 of 53 clearly different pairs rightly, but its differences are about as far off as the measured ones are large. Against films' etch rates it's 27 kJ/mol (30%) off for Si, Ge and their compounds, and 44 (54%) too low for metals' oxides. It orders only 24 of 35 clear pairs of films rightly, and wrongly makes nitride faster than silica in dilute HF, and Ge slower than Si in H₂O₂.", {"for": ["OH⁻", "H₃O⁺ (hydrolysis)"], "about": "Water's own path also runs in such a bath, so a barrier above water's doesn't mean that this etchant slows the step."}, {"for": ["H₃O⁺ (hydrolysis)"], "about": "H₃O⁺ has to stay beside the bond, and one of its own few waters attacks, so its barrier is probably higher than in a bath. "}], "members": [{"member": "water", "ωB97M-V": 183.3, "PBE0-D3(BJ)": 178.7, "r²SCAN-D4": 170.9, "LC-ωPBE-D3(BJ)": 192.1, "ωB97M-V in C-PCM": 187.0}, {"member": "OH⁻", "ωB97M-V": 115.3, "PBE0-D3(BJ)": 122.9, "r²SCAN-D4": 116.6, "LC-ωPBE-D3(BJ)": 134.2, "ωB97M-V in C-PCM": 109.9}, {"member": "H₃O⁺ (hydrolysis)", "PBE0-D3(BJ)": 148.9, "r²SCAN-D4": 142.6, "LC-ωPBE-D3(BJ)": 158.2, "ωB97M-V in C-PCM": 154.0}, {"member": "HF", "ωB97M-V": 149.3, "PBE0-D3(BJ)": 145.8, "r²SCAN-D4": 134.6, "LC-ωPBE-D3(BJ)": 151.3, "ωB97M-V in C-PCM": 154.6}, {"member": "F⁻", "ωB97M-V": 145.2, "PBE0-D3(BJ)": 150.2, "r²SCAN-D4": 138.6, "LC-ωPBE-D3(BJ)": 167.2, "ωB97M-V in C-PCM": 138.3}, {"member": "HF₂⁻", "ωB97M-V": 164.6, "PBE0-D3(BJ)": 163.3, "r²SCAN-D4": 154.2, "LC-ωPBE-D3(BJ)": 182.0, "ωB97M-V in C-PCM": 152.9}]}, {"quantity": "the free energy of the whole reaction with the neutral reagent, between separate molecules with no explicit water at 25 °C, in kJ/mol", "methods_and_checks": ["Each cluster is a free molecule, whose name gives the bond that breaks after a dash, or as atoms 1 and 2 of its SMILES, and one step's rate isn't a film's etch rate. The functionals' values are def2-TZVPD single points by PySCF 2.15.1, in SMD water unless another continuum is named, on B3LYP-D4's structures, which a learned potential proposed, and with B3LYP-D4's vibrations. Any CCSD(T) is Psi4 1.11's DLPNO, with MP2's correction to the basis limit and ωB97M-V's solvation. The separate reactants are the cluster alone, and the etchant with its waters, each at 1 mol/L but for water, which is pure.", "Against eight measured equilibria, ωB97M-V's net reactions are 28 kJ/mol (109%) too favourable for the four in which HF replaces a borate's OH, and 6 (47%) off on average for the rest.", {"for": ["HF"], "about": "Against the NBS tables (Wagman et al., J. Phys. Chem. Ref. Data 11, Suppl. 2, 1982), ωB97M-V in SMD hydrates a lone HF 14 kJ/mol (43%) too weakly, and a water 4 kJ/mol (16%) too strongly, which by itself makes the side with HF too high."}], "members": [{"member": "water", "ωB97M-V": -98.0, "PBE0-D3(BJ)": -89.2, "r²SCAN-D4": -102.1, "LC-ωPBE-D3(BJ)": -88.0, "CCSD(T)": -96.6, "ωB97M-V in C-PCM": -104.8}, {"member": "HF", "ωB97M-V": -137.7, "PBE0-D3(BJ)": -127.5, "r²SCAN-D4": -143.9, "LC-ωPBE-D3(BJ)": -126.8, "CCSD(T)": -136.3, "ωB97M-V in C-PCM": -142.0}], "agreement": {"margin": 4.0, "all methods": {"on_each_member's_sign": {"agree": 2, "disagree": 0}, "on_each_pair's_order": {"agree": 1, "disagree": 0}}, "PBE0-D3(BJ) against ωB97M-V": {"on_each_member's_sign": {"agree": 2, "disagree": 0}, "on_each_pair's_order": {"agree": 1, "disagree": 0}, "mean_difference": 9.5, "mean_absolute_difference_as_percent_of_the_mean_size": 8.1, "mean_absolute_difference_in_changes_between_members_as_percent_of_their_mean_size": 3.5}, "r²SCAN-D4 against ωB97M-V": {"on_each_member's_sign": {"agree": 2, "disagree": 0}, "on_each_pair's_order": {"agree": 1, "disagree": 0}, "mean_difference": -5.15, "mean_absolute_difference_as_percent_of_the_mean_size": 4.4, "mean_absolute_difference_in_changes_between_members_as_percent_of_their_mean_size": 5.3}, "LC-ωPBE-D3(BJ) against ωB97M-V": {"on_each_member's_sign": {"agree": 2, "disagree": 0}, "on_each_pair's_order": {"agree": 1, "disagree": 0}, "mean_difference": 10.4, "mean_absolute_difference_as_percent_of_the_mean_size": 8.9, "mean_absolute_difference_in_changes_between_members_as_percent_of_their_mean_size": 2.3}, "CCSD(T) against ωB97M-V": {"on_each_member's_sign": {"agree": 2, "disagree": 0}, "on_each_pair's_order": {"agree": 1, "disagree": 0}, "mean_difference": 1.4, "mean_absolute_difference_as_percent_of_the_mean_size": 1.2, "mean_absolute_difference_in_changes_between_members_as_percent_of_their_mean_size": 0.0}, "ωB97M-V in C-PCM against ωB97M-V": {"on_each_member's_sign": {"agree": 2, "disagree": 0}, "on_each_pair's_order": {"agree": 1, "disagree": 0}, "mean_difference": -5.55, "mean_absolute_difference_as_percent_of_the_mean_size": 4.7, "mean_absolute_difference_in_changes_between_members_as_percent_of_their_mean_size": 6.3}}}]}